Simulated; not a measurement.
{"formula": "MoSi2", "space_group": "P6_222", "property": "a dopant's or impurity's charge states, levels and formation energy", "of": {"defect": "B on Si's site"}, "series": ["Guests on Si's site in MoSi2 (P6_222)", "B on Si's site in different crystals"], "results": {"r²SCAN": {"method": {"name": "r²SCAN supercell at one k-point, searched from several starting structures in PBEsol, corrected for its size, and set against HSE06's band edges, with the energies of the states that are stable or nearly so from a larger supercell of 162 atoms at four k-points", "program": "VASP 6.6.1 for the supercells and the alignment of the band edges, and our DFT code for the host's permittivities, gap in HSE06 and competing phases, with our own scripts for the search, the relaxations and the size correction", "known_error": "As it's run here, 23 levels of single acceptors were 0.20 eV from measured ones on average, or 48% of their mean depth, and mostly too deep. It gave no value for 1 more, which may be the harder ones. For impurities of all sorts it missed our pass mark in Ge, since it lacked over a fifth of the levels and it often mistook the change from one guest to another: 29 levels were 24% of the gap off on average, and mostly too high. The tests of the method as it's run here weren't blind: the calculation, and our rules for which values count, were refined after results on those cases had been seen, though nothing was fitted to them. With earlier builds and no larger supercell, a blind test missed our pass mark on 15 acceptors, whose depths were 0.20 eV from measured ones on average (75% of the mean depth), and mostly too large. Formation energies were checked only for 8 interstitial 3d metals in Si, and were 0.43 eV (16%) from measured ones on average, and mostly too low.", "formation_energies": "They are VASP's, all raised by 0.02 eV, which is our DFT code's difference from it on single points at a charge of −1, each with its own elements. That is because VASP's PAW files here are lighter."}, "values": {"host_band_gap_in_HSE06_eV": 0.54, "stable_charges": [0, -1], "transition_levels": [{"charges": "0/-1", "rests_on": "a hydrogen-like model with r²SCAN's band mass", "above_valence_band_eV": 0.0, "below_conduction_band_eV": 0.54, "kind": "shallow acceptor"}], "formation_energy_with_fermi_level_at_valence_band_top_eV": {"0": 1.29, "-1": 1.3}, "formation_energy_with_fermi_level_in_mid_gap_eV": 1.03, "growth_for_these_energies": {"favours_the_defect": "most", "chemical_potentials_from_elements_at_0_K_eV": {"B": -0.05, "Si": -0.03}, "in_equilibrium_with": ["solid MoB₂ from the Materials Project"]}}, "bader_charges": {"method": "Bader's partition of r²SCAN's density in our DFT code, on VASP's structures and spins, in units of e. They are usually much smaller than formal charges.", "doubt": "For this defect, or for many in silicon, our DFT code warned of the partition, or left some electrons in basins without a nucleus. So all these charges may be far off.", "by_the_cell's_charge": {"−1": {"guest": -0.55, "atom_that_it_replaces": -0.09, "nearest_neighbours": [{"element": "Mo", "count": 5, "mean_charge": 0.21, "in_the_perfect_crystal": 0.18}, {"element": "Si", "count": 5, "mean_charge": -0.04, "in_the_perfect_crystal": -0.09}]}}}, "second_code": {"method": "Our DFT code repeated the stable states in r²SCAN as single points on VASP's structures and spins, with its own PAW files and its own energies of the elements. It then searched each for a lower electronic state, with the spin free and the atoms held. The structures, the band edges, any change in a larger supercell and any hydrogen-like estimate are taken from the first calculation, so those aren't checked.", "formation_energy_from_the_elements_in_mid_gap": {"VASP_eV": 1.0, "dft_eV": 1.02, "difference_as_percent": 1.9}, "search_by_charge": {"−1": "It found no state more than 0.05 eV lower."}}}, "HSE06": {"method": {"name": "HSE06 supercell at one k-point, with the atoms relaxed from where r²SCAN left them after a search in PBEsol, and corrected for its size, with r²SCAN's changes of energy in a larger supercell of 162 atoms at four k-points", "program": "Our DFT code, after the semilocal runs in VASP 6.6.1, with our own scripts for the search, the relaxations and the size correction", "known_error": "As it's run here, 22 levels of single acceptors were 0.12 eV from measured ones on average, or 29% of their mean depth. It gave no value for 2 more, which may be the harder ones. For impurities of all sorts it missed our pass mark in Ge, since it lacked over a fifth of the levels and it often mistook the change from one guest to another: 30 levels were 24% of the gap off on average, and mostly too high. The tests of the method as it's run here weren't blind: the calculation, and our rules for which values count, were refined after results on those cases had been seen, though nothing was fitted to them."}, "values": {"host_band_gap_eV": 0.54, "stable_charges": [0, -1], "transition_levels": [{"charges": "0/-1", "rests_on": "a hydrogen-like model with r²SCAN's band mass", "above_valence_band_eV": 0.0, "below_conduction_band_eV": 0.54, "kind": "shallow acceptor"}]}}, "DD-RSH-CAM": {"method": {"name": "DD-RSH-CAM supercell at one k-point, with the atoms relaxed from where r²SCAN left them after a search in PBEsol, and corrected for its size, with r²SCAN's changes of energy in a larger supercell of 162 atoms at four k-points", "program": "Our DFT code, after the semilocal runs in VASP 6.6.1, with our own scripts for the search, the relaxations and the size correction", "known_error": "As it's run here, 20 levels of single acceptors were 0.53 eV from measured ones on average, or 122% of their mean depth, and mostly too deep. We count that as a miss. It gave no value for 4 more, which may be the harder ones. For impurities of all sorts it missed our pass mark in Ge, since it lacked over a fifth of the levels and it often mistook the change from one guest to another: 30 levels were 23% of the gap off on average, and mostly too high. The tests of the method as it's run here weren't blind: the calculation, and our rules for which values count, were refined after results on those cases had been seen, though nothing was fitted to them."}, "values": {"host_band_gap_eV": 0.36, "stable_charges": [0, -1], "transition_levels": [{"charges": "0/-1", "rests_on": "a hydrogen-like model with r²SCAN's band mass", "above_valence_band_eV": 0.0, "below_conduction_band_eV": 0.36, "kind": "shallow acceptor"}]}}}, "agreement": "The functionals r²SCAN, HSE06 and DD-RSH-CAM agree that this defect can turn negative (an acceptor level), and that it is stable at a charge of 0 and −1. A level counts here however deep it is, and needn't dope the crystal. The one level that can be compared is (0/−1): r²SCAN, HSE06 and DD-RSH-CAM make it shallow by the same hydrogen-like model, and differ by under 1% of the gap. These results aren't independent: the hybrids start from r²SCAN's structures and spins, or from each other's, and try no other charge, and r²SCAN takes HSE06's band edges.", "formation_energy_from_the_elements_in_mid_gap": {"about": "The guest comes from its element at 0 K, and any atom that it replaces returns to its own, so no compound limits their chemical potentials. The Fermi level is in the middle of HSE06's gap, and each method has its own lowest charge there. The elements have r²SCAN's structures and magnetic orders in each method, but for weak moments and moves worth under 0.05 eV, and any change that r²SCAN found in a larger supercell is added in each. Unless it's noted otherwise, the r²SCAN and rev-vdW-DF2 values are VASP's, shifted by our DFT code's difference from it on single points in r²SCAN. The HSE06 value comes from the same code and supercells as its levels, with no dispersion forces. The rev-vdW-DF2 value comes from single points in VASP on r²SCAN's structures and spins, at each charge within 0.5 eV of the lowest in r²SCAN. HSE06's and rev-vdW-DF2's formation energies haven't been checked against measurements.", "r²SCAN": {"program": "VASP, shifted towards our DFT code", "charge": -1, "energy_eV": 1.02}, "HSE06": {"program": "our DFT code", "charge": -1, "energy_eV": 1.1, "by_charge_with_fermi_level_at_valence_band_top_eV": {"−1": 1.36}}, "rev-vdW-DF2": {"program": "VASP, shifted towards our DFT code", "charge": -1, "energy_eV": 0.78}, "agreement": {"on_the_sign": "they agree", "spread_eV": 0.32, "spread_as_percent_of_the_mean_size": 33}}, "explaining_quantities": {"about": "These are for the first supercell, and the charges that came out stable, except those whose energy is only an estimate. Each functional relaxes from the last one's structure, and stops once it's predicted to gain under 8 meV more (16 in r²SCAN, after its first step), so distances may be a few hundredths of an Å off its own minimum, or still the last one's. One k-point can split bonds that should be equal, by as much as 6% for a soft centre in a narrow gap, and so a splitting of that size doesn't show a real distortion. A guest's move off its site may be false too. Orbitals are Kohn–Sham ones at the supercell's one k-point, which misses the band edges, and count from that functional's own valence-band top with no correction for the cell's charge, so they aren't transition levels. The nearest atoms needn't all be bonded.", "host_band_edges_on_r²SCAN's_structure_with_the_mean_potentials_aligned": {"r²SCAN": {"valence_band_top_eV": 0.0, "conduction_band_bottom_eV": 0.16}, "HSE06": {"valence_band_top_eV": -0.21, "conduction_band_bottom_eV": 0.32}}, "host_static_permittivity_in_r²SCAN_principal_values": [47.0, 55.0, 55.0], "r²SCAN": {"moments_and_shares": "within VASP's atomic spheres", "nearest_atoms_of_the_replaced_atom_Å": {"Si": [2.54, 2.56, 2.6, 2.66, 2.68, 3.14, 3.15], "Mo": [2.56, 2.57, 2.63, 2.64, 2.67]}, "by_charge": {"-1": {"no_atom_moved_in_this_functional": true, "nearest_atoms_Å": {"Si": [2.42, 2.44, 2.52, 2.57, 2.63, 3.14, 3.16], "Mo": [2.5, 2.54, 2.61, 2.65, 2.65]}, "guest_off_its_site_Å": 0.02, "largest_move_of_a_host_atom_Å": 0.13, "the_cell's_moment_μB": 0, "highest_filled_orbital": {"eV": -0.3, "percent_on_the_guest": 0}, "lowest_empty_orbital": {"eV": 0.57, "percent_on_the_guest": 1}}}}, "HSE06": {"moments_and_shares": "Hirshfeld's and Voronoi's, in our DFT code", "nearest_atoms_of_the_replaced_atom_Å": {"Si": [2.54, 2.56, 2.6, 2.66, 2.68, 3.14, 3.15], "Mo": [2.56, 2.57, 2.63, 2.64, 2.67]}, "by_charge": {"-1": {"no_atom_moved_in_this_functional": true, "nearest_atoms_Å": {"Si": [2.42, 2.44, 2.52, 2.57, 2.63, 3.14, 3.16], "Mo": [2.5, 2.54, 2.61, 2.65, 2.65]}, "guest_off_its_site_Å": 0.02, "largest_move_of_a_host_atom_Å": 0.13, "the_cell's_moment_μB": 0, "highest_filled_orbital": {"eV": -0.32, "percent_on_the_guest": 1}, "lowest_empty_orbital": {"eV": 0.94, "percent_on_the_guest": 2}}}}, "DD-RSH-CAM": {"moments_and_shares": "Hirshfeld's and Voronoi's, in our DFT code", "nearest_atoms_of_the_replaced_atom_Å": {"Si": [2.54, 2.56, 2.6, 2.66, 2.68, 3.14, 3.15], "Mo": [2.56, 2.57, 2.63, 2.64, 2.67]}, "by_charge": {"-1": {"no_atom_moved_in_this_functional": true, "nearest_atoms_Å": {"Si": [2.42, 2.44, 2.52, 2.57, 2.63, 3.14, 3.16], "Mo": [2.5, 2.54, 2.61, 2.65, 2.65]}, "guest_off_its_site_Å": 0.02, "largest_move_of_a_host_atom_Å": 0.13, "the_cell's_moment_μB": 0, "highest_filled_orbital": {"eV": -0.32, "percent_on_the_guest": 1}, "lowest_empty_orbital": {"eV": 0.75, "percent_on_the_guest": 2}}}}}, "structure": {"host": {"relaxed_in": "r²SCAN", "relaxed_by": "our DFT code", "cell": {"a": 4.584, "c": 6.577}, "sites": [["Mo", "3c", 0.5, 0, 0], ["Si", "6i", 0.1639, 0.3278, 0]], "starting_structure": "a calculated one from the Materials Project"}, "defect_in_r²SCAN": {"supercell_vectors_Å": [[0.0, -7.94, -6.577], [0.0, -7.94, 6.577], [-9.168, 0.0, -6.577]], "the_16_nearest_atoms_from_the_guest_by_charge_Å": {"-1": [["Si", 1.04, -0.63, -2.09], ["Si", -1.1, -0.62, 2.09], ["Mo", 1.1, 0.67, 2.14], ["Si", -0.03, -2.52, -0.01], ["Mo", -1.15, 0.66, -2.16], ["Si", 2.2, 1.32, -0.02], ["Mo", 2.26, -1.3, 0.01], ["Si", -2.27, 1.33, 0.01], ["Mo", -2.31, -1.3, -0.01], ["Mo", -0.02, 2.65, 0.0], ["Si", 1.11, -1.96, 2.19], ["Si", -1.15, -1.96, -2.19], ["Si", 1.14, 2.01, -2.2], ["Si", -1.18, 2.02, 2.19], ["Mo", 3.41, 0.67, -2.2], ["Mo", 1.12, -3.3, -2.19]]}}}, "notes": {"on all the methods": ["Charges from +1 to −1 were calculated, in a supercell of 72 atoms whose images lie 10.3 Å apart. There, at one mean-value k-point, away from Γ, VASP relaxed 16 defect structures with PBEsol, and then, with r²SCAN, the best at each charge that the defect held. A relaxation stops, often at its first step in the second functional, once it is predicted to gain under 4 meV more in the first or 8 meV in the second (16 after its first step), and that gain is counted. One that runs out of steps may have up to 50 meV left. The size correction (after Kumagai and Oba) uses a static permittivity of 47 to 55 by axis. That permittivity may not be converged. Of the structures in PBEsol, 4 began from random distortions, at a charge of −1. Where PBEsol left other forms near the best there, the lowest few were relaxed in r²SCAN too. That stage found no clearly lower state that is counted.", "At a charge of −1, it has 5 Si at 2.42 to 2.63 Å and 5 Mo at 2.50 to 2.65 Å, where Si had 5 Si at 2.55 to 2.67 Å and 5 Mo at 2.57 to 2.67 Å.", "Only the nearest neighbours are listed, so longer bonds may be left out.", "Every value leaves out spin–orbit coupling, which in r²SCAN hardly changes the host's gap.", "The host was relaxed with its symmetry kept. On a coarser k-mesh that both codes took, VASP's gap with the supercell's PAW files differs from our DFT code's in HSE06 by +0.002 eV (+0.4%), and in DD-RSH-CAM by −0.005 eV (−1.4%).", "DD-RSH-CAM's share of exact exchange comes from the electronic permittivity in r²SCAN, and wasn't made self-consistent. Fitted to the screening in the random-phase approximation on r²SCAN's bands, its inverse range is 1.50 Å⁻¹.", "The search can still miss a lower structure. In 91 settled defects of a random sample, twelve further random starting structures at each charge that they held lowered the least energy at some Fermi level by over 0.1 eV in 11, in r²SCAN's first supercell. The median of those falls was 0.4 eV (17% of the gap), and the largest 1.9 eV. Counting unstable charges too, 27 of 424 states fell by over 0.1 eV. This record's values include no such further random structures.", "To scale any error here, 0.1 eV is 19% of this crystal's gap in HSE06. The tests and other runs of ours that the methods' notes cite mostly used earlier builds of the programs."], "on r²SCAN": ["Aligned by the mean electrostatic potential, HSE06's valence-band top lies 0.21 eV below r²SCAN's, and its conduction-band bottom 0.16 eV above r²SCAN's, whose gap is 0.16 eV with the supercell's settings. Unless it is said below, a deep level stays put while those edges move, so its depth changes by that edge's shift.", "With r²SCAN, VASP also relaxed the states that are stable or nearly so in a larger supercell, of 162 atoms whose images lie 13.2 Å apart, and corrected them likewise. That changed their energies by −0.01 eV at −1. In that cell they and the perfect crystal were last relaxed with four k-points in place of one, which by itself changed their energies by up to 0.01 eV. The results include those changes, while the structures are the first cell's. Any other charge takes the change of the nearest one that was repeated. Counting from the valence-band top, the first cell alone gave (0/−1) shallow, under 0.01 eV from the valence-band top by a hydrogen-like model.", "The level (0/−1) is shallow: no deeper state of its hole was found by a search that began in PBEsol, and a hydrogen-like model with a calculated band mass of 0.49 free-electron masses binds it by under 0.01 eV.", "The chemical potentials rest on energies at 0 K in r²SCAN, by our DFT code, of the elements, the host and any competing phases, each relaxed within its symmetry and searched for lower magnetic states in small cells. Those phases were picked from lists of known and predicted crystals by earlier calculations and learned potentials' estimates, so one may have been missed. Unmeasured cells that seem to be only the host with a little of the guest weren't counted.", "The formation energy depends only on the difference between the two chemical potentials, and other pairs may give the same."], "on HSE06": ["Our DFT code then relaxed the perfect cell and two of the defect's structures in HSE06, on the same lattice. The perfect cell's atoms hardly moved. The valence-band top and the gap of 0.54 eV are HSE06's by our DFT code for the crystal's own cell, whose atoms were relaxed likewise, but on a k-mesh and with its symmetry kept. That hardly changed the gap.", "At each structure's end our DFT code searched for a lower electronic state, with the net spin free. The atoms were held in that search, so it can miss a state that is lower only once they have moved. For the states that count it found none more than 0.03 eV lower.", "With r²SCAN, VASP also relaxed the states that are stable or nearly so in a larger supercell, of 162 atoms whose images lie 13.2 Å apart, and corrected them likewise. That changed their energies by −0.01 eV at −1. In that cell they and the perfect crystal were last relaxed with four k-points in place of one, which by itself changed their energies by up to 0.01 eV. HSE06 wasn't run in that cell, and its energies at those charges are given the same changes. Any other charge takes the change of the nearest one that was repeated.", "As the Fermi level rises through the gap, the defect's charge goes from 0 to −1. (0/−1) is shallow: no deeper state of its hole was found, and a hydrogen-like model with a calculated band mass of 0.49 free-electron masses binds it by under 0.01 eV. No positive state was found to be stable in the gap.", "Counting from the valence-band top, the study from r²SCAN's energies, in the same gap, has (0/−1) shallow, under 0.01 eV from the valence-band top by a hydrogen-like model.", "In HSE06 some of the charge is in a band at a charge of 0, so that state is left out.", "The defect's own relaxation in HSE06 gained 0.00 eV at −1.", "These further numbers aren't settled. A state at a charge of 0 isn't counted, since some of the charge is in a band. If it is counted, then by HSE06's own states, at 0 and −1, (0/−1) lies 0.14 eV inside the valence band. The energy of so spread a hole depends on the cell. At its one k-point, the perfect crystal's highest filled level lies 0.36 eV below the valence-band top, and the hole gains up to 0.14 eV by exchange with itself.", "A shallow level's depth isn't the hybrid's own, since the model takes the mass and permittivity that the study in r²SCAN used."], "on DD-RSH-CAM": ["Our DFT code then relaxed the perfect cell and two of the defect's structures in DD-RSH-CAM, on the same lattice. The perfect cell's atoms hardly moved. The valence-band top and the gap of 0.36 eV are DD-RSH-CAM's by our DFT code for the crystal's own cell, whose atoms were relaxed likewise, but on a k-mesh and with its symmetry kept. That hardly changed the gap. DD-RSH-CAM's share of exact exchange falls from 100% at short range to 4% at long range, which is the inverse of the crystal's electronic permittivity, and is half way between at 0.3 Å. Where a band edge is made of d levels whose shell isn't full, DD-RSH-CAM's gap can be far too wide: by 1 to 3 eV in the monoxides from MnO to NiO (Liu et al., 2020, J. Phys.: Condens. Matter 32, 015502). In our tests it is 0.7 eV too wide in TiO₂, whose shell is empty, and in LiCoO₂, whose cobalt has no moment, it is 6.5 eV where HSE06 gives 4.2.", "At each structure's end our DFT code searched for a lower electronic state, with the net spin free. The atoms were held in that search, so it can miss a state that is lower only once they have moved. For the states that count it found none more than 0.03 eV lower.", "With r²SCAN, VASP also relaxed the states that are stable or nearly so in a larger supercell, of 162 atoms whose images lie 13.2 Å apart, and corrected them likewise. That changed their energies by −0.01 eV at −1. In that cell they and the perfect crystal were last relaxed with four k-points in place of one, which by itself changed their energies by up to 0.01 eV. DD-RSH-CAM wasn't run in that cell, and its energies at those charges are given the same changes. Any other charge takes the change of the nearest one that was repeated.", "As the Fermi level rises through the gap, the defect's charge goes from 0 to −1. (0/−1) is shallow: no deeper state of its hole was found, and a hydrogen-like model with a calculated band mass of 0.49 free-electron masses binds it by under 0.01 eV. No positive state was found to be stable in the gap.", "Counting from the valence-band top, the study from r²SCAN's energies, in HSE06's gap of 0.5 eV, has (0/−1) shallow, under 0.01 eV from the valence-band top by a hydrogen-like model.", "In DD-RSH-CAM some of the charge is in a band at a charge of 0, so that state is left out.", "The defect's own relaxation in DD-RSH-CAM gained 0.00 eV at −1.", "These further numbers aren't settled. A state at a charge of 0 isn't counted, since some of the charge is in a band. If it is counted, then by DD-RSH-CAM's own states, at 0 and −1, (0/−1) lies 0.19 eV inside the valence band. The energy of so spread a hole depends on the cell. At its one k-point, the perfect crystal's highest filled level lies 0.36 eV below the valence-band top, and the hole gains up to 0.08 eV by exchange with itself.", "A shallow level's depth isn't the hybrid's own, since the model takes the mass and permittivity that the study in r²SCAN used."]}, "run_times": ["HSE06 single point, with a search for lower states, in our DFT code (72 atoms): 220 s on 8 vCPUs (AMD EPYC).", "HSE06 relaxation, with a search for lower states, in our DFT code, 3 runs (72 atoms): 161 to 734 s each on 8 vCPUs (Intel Xeon).", "HSE06 band edges of the host in our DFT code, 2 runs (9 atoms): 5 to 23 s each on 16 vCPUs (AMD EPYC, Intel Xeon).", "HSE06 relaxation of the host's own cell in our DFT code (9 atoms): 14 s on 8 vCPUs (AMD EPYC).", "DD-RSH-CAM single point, with a search for lower states, in our DFT code (72 atoms): 333 s on 8 vCPUs (Intel Xeon).", "DD-RSH-CAM relaxation, with a search for lower states, in our DFT code, 3 runs (72 atoms): 180 to 1,466 s each on 8 vCPUs (Intel Xeon).", "DD-RSH-CAM band edges of the host in our DFT code (9 atoms): 10 s on 16 vCPUs (AMD EPYC).", "DD-RSH-CAM relaxation of the host's own cell in our DFT code (9 atoms): 30 s on 8 vCPUs (Intel Xeon).", "DD-RSH-CAM band edges of the host in our DFT code (9 atoms): 13 s on 8 vCPUs (AMD EPYC).", "HSE06 single point of a reference in our DFT code, 2 runs (2 to 12 atoms): 7 to 18 s each on 8 vCPUs (AMD EPYC).", "r²SCAN single point, with a search for lower states, in our DFT code, 2 runs (72 atoms): 48 to 57 s each on 8 vCPUs (AMD EPYC, Intel Xeon).", "r²SCAN single point of a reference in our DFT code, 2 runs (2 to 12 atoms): 3 to 4 s each on 8 vCPUs (AMD EPYC)."]}